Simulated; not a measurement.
{"subject": "Diffusion of one Ti adatom at an A step (with a square microfacet) of Pd(111)", "series": ["Adatoms at an A step (with a square microfacet) of Pd(111), in which the adatom changes", "Ti adatoms at an A step (with a square microfacet) of metals' close-packed faces, in which the substrate's metal changes"], "substrate": "The cell has Pd₈₀ and one adatom, in 10.96 × 11.30 Å at 90°, and is 24.4 Å high. It was cut from the fcc crystal (a = 3.875 Å in PBEsol), with close-packed rows along x, and its lowest 40 atoms are held. The slab is the vicinal (3 2 2) face, whose straight steps have no kinks and lie only four or five rows apart. The clean slab was relaxed in each semilocal method, also from one random shake, which found nothing lower by over 0.02 eV. No other reconstruction was tried, whatever the real face does.", "method": {"PBEsol": "Plane-wave PAW in the DFT code, with a cutoff of 420 eV (the middle of a smooth one), 3 × 3 k-points centred on Γ, Gaussian smearing of 0.15 eV extrapolated to zero, and a dipole correction. Sites and saddles were run without spin, unless a test of each found a lower magnetic state. Each site and saddle is converged to 0.03 eV/Å on DFT's own forces, and each saddle's DFT curvature along its path is negative or nearly zero, unless a doubt says otherwise. Forces had an SCF tolerance of 1e-6 eV an atom, which is looser than the default. Each energy had the default, and the program's search for lower electronic states. In a magnetic slab that search keeps the order of the slab's moments.", "r²SCAN+rVV10": "Converged in the same way at its own lattice constant (+0.4%), with a cutoff of 450 eV. Its points began at PBEsol's, and it had no search of its own for other sites or paths.", "RPBE": "Converged in the same way at its own lattice constant (+2.7%), with a cutoff of 420 eV. Its points began at PBEsol's, and it had no search of its own for other sites or paths.", "search": "The learned potential PET-MAD-S v1.6.0 and then PET-OMAD-S v1.0.0, corrected to this case's 32 PBEsol points, proposed the structures. From 19 unlike places it found 5 sites and traced 4 paths between sites, and 1 exchange with one surface atom, of which DFT followed the lowest if it came within about 0.6 eV of the hops. Every energy here is DFT's, but which sites a saddle joins, and the stability of each point in other directions, rest on that corrected potential.", "left_out": "The energies have no zero-point or thermal part, and no spin–orbit coupling. The cell is neutral, and the surface has no defects but those named."}, "known_errors": ["Against 5 measured barriers along steps, r²SCAN+rVV10's median error is 35% (0.27 eV), and against 10 measured Ehrlich–Schwoebel barriers it is 0.15 eV (120% of their mean size), with 0.68 eV the worst. PBEsol's are 39% and 136%, and RPBE's 30% and 98%. Always guessing the median measured value would err by 18% and 0.05 eV (44%), so both miss our marks. It was noticed afterwards that one measured descent probably counts from a trap at the step's brink. Counted so, r²SCAN+rVV10's median error falls to 0.10 eV (85%), which still misses. Real steps have kinks, at which descent can be easier. On flat faces, mostly of metals, r²SCAN+rVV10's barriers have a median error of 26% against 87 measurements, which misses our mark of 20%.", "Against 26 measured adsorption energies of metal atoms, nearly all on metals, r²SCAN+rVV10's median error is 26% (0.53 eV; always guessing the measured median gives 15%), and it binds too strongly in 21. That misses our mark of 10%.", "A harder search from other starts, begun on another potential, was made for 7 random cases of this sort (1 slower one had not ended, and may do worse). It changed none of 27 barriers by over 0.03 eV, and 1 more had a value in only one of the searches. Rearranged structures are only met by chance, and it met one over 0.1 eV below the usual search's lowest in none of those cases.", "In 4 random cases at steps, one more layer with a finer k-mesh and more vacuum changed barriers by a mean of 0.02 eV (4% of their mean size) and at most 0.05 eV, and adsorption energies by a mean of 0.01 eV (1% or less of their mean size) and at most 0.01 eV. It changed one case's Ehrlich–Schwoebel barriers by more, from +0.09 to -0.06 eV by a hop, and from -0.07 to -0.16 by exchange. Wider terraces weren't tried. "], "meanings": "An adsorption energy is from the clean slab and the free atom, and is negative where the atom binds. The terrace's hop runs along the step, between the first and second rows behind the edge's own. A barrier for descending counts from the lowest site at the brink, or from the terrace's if the brink has none. An Ehrlich–Schwoebel barrier is the descent's saddle less that of the terrace's hop. In an exchange the adatom takes the place of an atom of the edge, and pushes it out to the step's foot. Exchange on the terrace and along the foot isn't covered, though on some (100) faces it is the terrace's easier move.", "doubts": ["Some of these results are doubtful; see the notes after them."], "energies_eV": {"barrier for hopping on the terrace": {"PBEsol": 0.125, "r²SCAN+rVV10": 0.091, "RPBE": 0.071}, "barrier for hopping along the step's foot": {"PBEsol": 0.671, "r²SCAN+rVV10": 0.652, "RPBE": 0.629}, "barrier for descending by a hop": {"PBEsol": 1.188, "r²SCAN+rVV10": 1.271, "RPBE": 1.161}, "Ehrlich–Schwoebel barrier, by a hop": {"PBEsol": 1.063, "r²SCAN+rVV10": 1.18, "RPBE": 1.089}, "barrier for descending by exchange": {"PBEsol": 0.26, "r²SCAN+rVV10": 0.269, "RPBE": 0.201}, "Ehrlich–Schwoebel barrier, by exchange": {"PBEsol": 0.135, "r²SCAN+rVV10": 0.178, "RPBE": 0.13}, "energy at the step's foot, from the terrace": {"PBEsol": -1.121, "r²SCAN+rVV10": -1.157, "RPBE": -1.041}, "adsorption energy at the step's foot": {"PBEsol": -7.967, "r²SCAN+rVV10": -6.946, "RPBE": -6.634}, "adsorption energy in the rearranged structure": {"PBEsol": -8.227}}, "agreement_between_methods": ["The barrier for hopping along the step's foot spans 0.042 eV among these 3 methods, or 6% of their mean size.", "The adsorption energy at the step's foot spans 1.333 eV among these 3 methods, or 19% of their mean size.", "Of descent by a hop and descent by exchange, descent by exchange is lower in PBEsol, r²SCAN+rVV10 and RPBE.", "They agree on the sign of each energy that more than one of them gives."], "rates_per_second": {"about": "At 25, 100, 250 and 400 °C, for crossing one copy of that saddle from the site that its barrier counts from, by transition-state theory with no tunnelling or recrossing. Every method takes PBEsol's prefactors, which treat the adatom alone, on a held slab, as a quantum harmonic oscillator. The prefactors haven't been checked against measurements, and an error of 0.1 eV in a barrier changes a rate 49-fold at 25 °C and 5.6-fold at 400 °C.", "hopping on the terrace": {"prefactor": "4.1e12, 4.1e12, 4.1e12, 4.1e12 (from vibrations of 5.1, 5.3 and 8.7 THz at the site, and 6.8 and 8.5 THz across the saddle)", "note": "The barrier is under 3 kT from 25 °C in RPBE, and from 100 °C in r²SCAN+rVV10, and from 250 °C in PBEsol. The motion is then no longer by separate hops, and the rate is only a scale.", "PBEsol": "3.2e10, 8.5e10, 2.6e11, 4.8e11", "r²SCAN+rVV10": "1.2e11, 2.4e11, 5.5e11, 8.5e11", "RPBE": "2.6e11, 4.5e11, 8.5e11, 1.2e12", "fastest_over_slowest": "8.2, 5.4, 3.3, 2.5"}, "hopping along the step's foot": {"prefactor": "5.3e12, 5.2e12, 5.2e12, 5.2e12 (from vibrations of 4.7, 5.2 and 7.2 THz at the site, and 4.2 and 8.2 THz across the saddle)", "PBEsol": "2.4e1, 4.5e3, 1.8e6, 4.9e7", "r²SCAN+rVV10": "5.0e1, 8.2e3, 2.7e6, 6.8e7", "RPBE": "1.2e2, 1.7e4, 4.5e6, 1.0e8", "fastest_over_slowest": "5.1, 3.7, 2.5, 2.1"}, "descending by a hop": {"prefactor": "3.5e12, 3.5e12, 3.5e12, 3.5e12 (from vibrations of 5.1, 5.3 and 8.7 THz at the site, and 8.1 and 8.3 THz across the saddle)", "PBEsol": "2.9e-8, 3.2e-4, 1.3e1, 4.5e3", "r²SCAN+rVV10": "1.1e-9, 2.4e-5, 2.0e0, 1.1e3", "RPBE": "8.3e-8, 7.3e-4, 2.3e1, 7.1e3", "fastest_over_slowest": "72, 31, 11, 6.7"}, "descending by exchange": {"prefactor": "4.1e12, 4.1e12, 4.1e12, 4.1e12 (assumed to be that for hopping on the terrace, so these rates may be tenfold off or more)", "PBEsol": "1.7e8, 1.3e9, 1.3e10, 4.6e10", "r²SCAN+rVV10": "1.2e8, 9.6e8, 1.1e10, 4.0e10", "RPBE": "1.7e9, 8.0e9, 4.8e10, 1.3e11", "fastest_over_slowest": "14, 8.3, 4.5, 3.2"}}, "sites_and_saddles_in_PBEsol": {"terrace site": {"nearest_neighbours_A": "1 Pd at 2.24, 2 Pd at 2.25", "distance_beyond_the_edge's_row_A": -3.08, "height_over_the_edge's_row_A": 1.58, "most_displaced_atom_of_the_slab": "Pd, by 0.17 Å", "adatom's_Bader_charge_e": 1.24, "adatom's_Hirshfeld_moment_muB": 0.0, "change_in_the_work_function_eV": -0.78, "atoms_around_the_adatom_A": "Ti 0.00 0.00 0.00; Pd 0.00 1.36 -1.78; Pd 1.46 -1.15 -1.26; Pd -1.47 -1.15 -1.26; Pd 2.73 1.23 -1.73; Pd -2.74 1.23 -1.73; Pd 0.00 -3.39 -0.91; Pd 0.00 -0.77 -3.61"}, "saddle on the terrace": {"energy_over_the_terrace_site_eV": 0.125, "nearest_neighbours_A": "2 Pd at 2.20, 1 Pd at 2.47", "distance_beyond_the_edge's_row_A": -3.53, "height_over_the_edge's_row_A": 1.54, "most_displaced_atom_of_the_slab": "Pd, by 0.33 Å", "adatom's_Bader_charge_e": 1.25, "adatom's_Hirshfeld_moment_muB": 0.0, "change_in_the_work_function_eV": -0.72, "adatom's_rough_share_of_the_motion_along_the_path": 0.85, "atoms_around_the_adatom_A": "Ti 0.00 0.00 0.00; Pd 0.64 -1.76 -1.15; Pd -1.00 0.97 -1.71; Pd 1.82 0.77 -1.48; Pd -2.13 -1.43 -1.05; Pd -0.84 -1.19 -3.46; Pd 0.48 3.13 -2.07; Pd 3.30 -1.54 -1.16; Pd -0.86 -3.89 -0.78; Pd -3.65 0.83 -1.62; Pd 0.50 1.12 -3.97; Pd 1.88 -1.21 -3.51"}, "saddle of the descent by a hop": {"energy_over_the_terrace_site_eV": 1.188, "nearest_neighbours_A": "2 Pd at 2.13", "distance_beyond_the_edge's_row_A": 0.74, "height_over_the_edge's_row_A": 1.24, "most_displaced_atom_of_the_slab": "Pd, by 0.23 Å", "adatom's_Bader_charge_e": 1.14, "adatom's_Hirshfeld_moment_muB": 0.0, "change_in_the_work_function_eV": -0.89, "adatom's_rough_share_of_the_motion_along_the_path": 0.85, "atoms_around_the_adatom_A": "Ti 0.00 0.00 0.00; Pd -1.59 0.44 -1.35; Pd 1.60 0.44 -1.35; Pd 0.00 2.67 -1.63; Pd 0.00 0.67 -3.54; Pd -1.37 -1.66 -3.00; Pd 1.37 -1.66 -3.00"}, "saddle of the descent by exchange": {"energy_over_the_terrace_site_eV": 0.26, "nearest_neighbours_A": "2 Pd at 2.20, 1 Pd at 2.43", "distance_beyond_the_edge's_row_A": -2.02, "height_over_the_edge's_row_A": 1.58, "most_displaced_atom_of_the_slab": "Pd, by 0.19 Å", "adatom's_Bader_charge_e": 1.23, "adatom's_Hirshfeld_moment_muB": 0.0, "change_in_the_work_function_eV": -0.78, "adatom's_rough_share_of_the_motion_along_the_path": 0.77, "atoms_around_the_adatom_A": "Ti 0.00 0.00 0.00; Pd 1.56 -0.01 -1.55; Pd -1.56 -0.01 -1.55; Pd 0.00 -2.23 -0.97; Pd 0.00 2.23 -1.84; Pd 2.78 -2.36 -1.10; Pd -2.78 -2.36 -1.10; Pd 0.00 0.25 -3.81; Pd 2.77 2.31 -1.96; Pd -2.77 2.31 -1.96"}, "site at the step's foot": {"energy_over_the_terrace_site_eV": -1.121, "nearest_neighbours_A": "2 Pd at 2.35, 2 Pd at 2.46, 1 Pd at 2.57", "distance_beyond_the_edge's_row_A": 2.15, "height_over_the_edge's_row_A": -0.29, "most_displaced_atom_of_the_slab": "Pd, by 0.16 Å", "adatom's_Bader_charge_e": 1.35, "adatom's_Hirshfeld_moment_muB": 0.0, "change_in_the_work_function_eV": -0.34, "atoms_around_the_adatom_A": "Ti 0.00 0.00 0.00; Pd 1.45 0.02 -1.85; Pd -1.45 0.02 -1.85; Pd -1.37 2.04 -0.04; Pd 1.38 2.04 -0.04; Pd 0.00 -2.23 -1.26; Pd 0.00 2.37 -2.38; Pd 2.75 -2.30 -1.38; Pd -2.76 -2.30 -1.38"}, "saddle along the step's foot": {"energy_over_the_terrace_site_eV": -0.451, "nearest_neighbours_A": "1 Pd at 2.23, 2 Pd at 2.42, 1 Pd at 2.55", "distance_beyond_the_edge's_row_A": 2.85, "height_over_the_edge's_row_A": -0.45, "most_displaced_atom_of_the_slab": "Pd, by 0.34 Å", "adatom's_Bader_charge_e": 1.33, "adatom's_Hirshfeld_moment_muB": 0.0, "change_in_the_work_function_eV": -0.37, "adatom's_rough_share_of_the_motion_along_the_path": 0.73, "atoms_around_the_adatom_A": "Ti 0.00 0.00 0.00; Pd 0.00 0.82 -2.07; Pd -1.38 -1.55 -1.25; Pd 1.38 -1.55 -1.25; Pd 0.00 2.55 -0.04; Pd -2.74 0.74 -1.75; Pd 2.75 0.74 -1.75; Pd -2.74 2.81 -0.08; Pd 2.74 2.81 -0.08; Pd 0.00 -1.24 -3.75; Pd 0.00 -3.90 -0.91; Pd -1.38 3.11 -2.38; Pd 1.38 3.11 -2.38"}, "rearranged structure": {"energy_over_the_terrace_site_eV": -1.38, "nearest_neighbours_A": "1 Pd at 2.46, 1 Pd at 2.48, 1 Pd at 2.51, 1 Pd at 2.58, 1 Pd at 2.64, 1 Pd at 2.68, 1 Pd at 2.69, 1 Pd at 2.73", "distance_beyond_the_edge's_row_A": 0.02, "height_over_the_edge's_row_A": -0.18, "most_displaced_atom_of_the_slab": "Pd, by 2.50 Å, with its neighbours 1 Ti at 2.48, 1 Pd at 2.59, 1 Pd at 2.67, 1 Pd at 2.69 Å", "adatom's_Bader_charge_e": 1.42, "adatom's_Hirshfeld_moment_muB": 0.0, "change_in_the_work_function_eV": -0.21, "atoms_around_the_adatom_A": "Ti 0.00 0.00 0.00; Pd 1.33 0.27 -2.05; Pd 1.17 -2.08 0.69; Pd -1.40 0.28 -2.06; Pd -0.12 -2.05 -1.57; Pd 1.31 2.29 -0.17; Pd -1.36 2.30 -0.18; Pd -2.69 0.00 0.22; Pd 2.72 0.05 0.24; Pd -0.03 2.62 -2.54; Pd 2.74 -2.06 -1.51; Pd -2.81 -2.07 -1.48"}}, "clean_surface": {"work_function_eV": {"PBEsol": 5.22, "r²SCAN+rVV10": 5.1, "RPBE": 4.89}, "largest_Hirshfeld_moment_of_an_atom_muB": {"PBEsol": 0.0, "r²SCAN+rVV10": 0.48, "RPBE": 0.37}}, "free_atom": {"moment_muB": {"PBEsol": 4.0, "r²SCAN+rVV10": 4.0, "RPBE": 3.7}, "note": "Each is that method's lowest state, while the real atom has 2 unpaired electrons (by ASE's table)."}, "notes_on_the_results": {"doubts": ["The search met a structure in which the atom has gone beneath the surface, or displaced or reacted with its atoms, and which is 0.26 eV lower in PBEsol. So any barriers are those of a metastable adatom. In PBEsol that structure is the exchange's end.", "For the terrace site, saddle of the descent by a hop, site at the step's foot and saddle along the step's foot, the program warned in RPBE that it couldn't confirm the electronic state as the lowest.", "The clean slab is magnetic in r²SCAN+rVV10 (up to 0.48 μB on an atom) and RPBE (up to 0.37 μB on an atom), but not in PBEsol. That magnetism may be an error of the functional, which its values then carry."]}, "run_times": ["r²SCAN+rVV10 relaxation of a bulk metal in the DFT code (1 atoms): 9 s on 8 vCPUs (AMD EPYC).", "r²SCAN+rVV10 relaxation of a clean slab (80 atoms): 2,208 s on 16 vCPUs (AMD EPYC).", "PBEsol relaxation of a bulk metal in the DFT code (1 atoms): 7 s on 8 vCPUs (AMD EPYC).", "PBEsol relaxation of a clean slab, 2 runs (80 atoms): 190 to 697 s each on 16 vCPUs (Intel Xeon).", "search for sites and paths on the learned potential PET-MAD-S v1.6.0 (81 atoms): 435 s on 8 vCPUs (AMD EPYC).", "PBEsol single points that steer the search in the DFT code, 7 runs (81 atoms): 10 to 24 s each on one H100.", "search for sites and paths on the learned potential PET-OMAD-S v1.0.0, corrected to the DFT points so far, 4 runs (81 atoms): 158 to 437 s each on 8 vCPUs (AMD EPYC).", "PBEsol points that settle a minimum, and its search for lower states, in the DFT code, 4 runs (81 atoms): 31 to 40 s each on one H100.", "PBEsol points that settle a saddle, and its search for lower states, in the DFT code, 4 runs (81 atoms): 36 to 40 s each on one H100.", "PBEsol single point of a clean slab, with the search for lower states, in the DFT code (80 atoms): 1,566 s on 16 vCPUs (Intel Xeon).", "PBEsol states of a free atom in the DFT code (1 atoms): 24 s on 8 vCPUs (AMD EPYC).", "PBEsol single points for the adatom's vibrations in the DFT code, 5 runs (81 atoms): 21 to 24 s each on one H100.", "r²SCAN+rVV10 single point of a clean slab, with the search for lower states, in the DFT code (80 atoms): 817 s on 16 vCPUs (Intel Xeon 6975P-C).", "r²SCAN+rVV10 states of a free atom in the DFT code (1 atoms): 146 s on 8 vCPUs (AMD EPYC).", "r²SCAN+rVV10 points that settle a minimum, and its search for lower states, in the DFT code, 2 runs (81 atoms): 41 to 43 s each on one H100.", "r²SCAN+rVV10 points that settle a saddle, and its search for lower states, in the DFT code, 4 runs (81 atoms): 49 to 112 s each on one H100.", "RPBE relaxation of a bulk metal in the DFT code (1 atoms): 12 s on 8 vCPUs (AMD EPYC).", "RPBE relaxation of a clean slab, 2 runs (80 atoms): 157 to 721 s each on 16 vCPUs (AMD EPYC 9755).", "RPBE single point of a clean slab, with the search for lower states, in the DFT code (80 atoms): 716 s on 16 vCPUs (AMD EPYC 9755).", "RPBE states of a free atom in the DFT code (1 atoms): 65 s on 8 vCPUs (AMD EPYC).", "RPBE points that settle a minimum, and its search for lower states, in the DFT code, 2 runs (81 atoms): 47 to 68 s each on one H100.", "RPBE points that settle a saddle, and its search for lower states, in the DFT code, 4 runs (81 atoms): 46 to 72 s each on one H100."]}